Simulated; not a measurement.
{"formula": "K3NbSe4", "space_group": "Pnma", "property": "Bader charges", "method": {"name": "r²SCAN+rVV10, with Bader's analysis of the density", "program": "our DFT code", "known_error": "In our tests on over 100 crystals, our DFT code's and VASP's mean charges of an element differed by 0.01 e in the median, and by about 0.3 e at most, in perchlorates, where our DFT code's match a calculation with all the electrons."}, "notes": ["A Bader charge is not an oxidation state: in a salt it's usually smaller, and in an alloy it also counts how the atoms share the space.", "Our own script averages the atoms' charges, and gives any maximum of the density on a bond between two like atoms of a non-metal or metalloid to those atoms.", "The remaining notes are on the crystal's structure and ground state.", "The gap in r²SCAN+rVV10 is typically 20 to 30% too narrow, by our tests."], "structure": {"cell": {"a": 9.597, "b": 11.005, "c": 9.659}, "sites": [["K", "4c", 0.1298, 0.25, 0.0886], ["K", "8d", 0.0562, 0.5457, 0.2923], ["Nb", "4c", 0.2122, 0.25, 0.5156], ["Se", "4c", 0.19, 0.25, 0.7624], ["Se", "4c", 0.4824, 0.25, 0.0848], ["Se", "8d", 0.1657, 0.5698, 0.9479]], "relaxed_in": "r²SCAN+rVV10", "starting_structure": "a calculated one from the Materials Project"}, "values": {"mean_charges_e": {"K": 0.82, "Nb": 1.69, "Se": -1.04}, "mean_basin_volumes_Å3": {"K": 22.6, "Nb": 15.8, "Se": 42.9}}, "ground_state": {"method": "r²SCAN+rVV10", "program": "our DFT code", "energy_above_hull_meV_per_atom": 0, "magnetic_order": "none"}, "run_times": {"this_property": ["Our DFT code, r²SCAN+rVV10 single point with Bader charges (32 atoms, 36 k-points): 39 s on 16 vCPUs (AMD EPYC)."]}}